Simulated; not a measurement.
{"formula": "Ga2Se3", "space_group": "Cc", "property": "pair of antisites", "of": {"defect": "Ga and Se on each other's sites", "charge": 0}, "method": {"name": "r²SCAN supercell, relaxed in a fixed cell", "program": "our DFT code", "known_error": "It wasn't checked against measurement; in seven tests a larger cell changed it by up to 0.34 eV, and may change it by more where the two atoms aren't neighbours or leave their sites."}, "notes": ["Two nearby atoms of unlike elements, from among Ga and Se, were exchanged in a supercell of 60 atoms that repeats every 11.8 Å, and all atoms were relaxed in the fixed cell.", "Only the neutral defect was calculated, though in a crystal with a gap a charged one may cost less.", "An element's sites are numbered in the order in which the structure lists them.", "The remaining notes are on the crystal's structure and ground state.", "The gap in r²SCAN is typically 20 to 30% too narrow, by our tests."], "caution": "The crystal's structure or ground state is in some doubt; see the notes after the results.", "values": {"energy_to_exchange_two_nearby_atoms_eV": 3.76}, "structure": {"cell": {"a": 6.727, "b": 11.829, "c": 6.696, "beta": 108.6}, "sites": [["Ga", "4a", 0, 0.085, 0], ["Ga", "4a", 0.032, 0.2514, 0.5036], ["Se", "4a", 0.1342, 0.4146, 0.3631], ["Se", "4a", 0.145, 0.2565, 0.8898], ["Se", "4a", 0.1617, 0.0782, 0.3849]], "relaxed_in": "r²SCAN", "starting_structure": "a measured one from the Crystallography Open Database"}, "ground_state": {"method": "r²SCAN", "program": "our DFT code", "energy_above_hull_meV_per_atom": 0, "magnetic_order": "none"}, "notes_on_the_results": {"notes": ["The cheapest pair that stays exchanged is Ga2–Se2 (2.47 Å), whose exchange takes 3.76 eV.", "The mean distance to the atoms that were nearest to each site goes from 2.43 to 2.62 Å with Se on Ga2's site (3 Se and 1 Ga, which end at 2.36 to 2.86 Å) and from 2.46 to 2.53 Å with Ga on Se2's site (2 Ga and 1 Se, which end at 2.43 to 2.64 Å). The only distance that shortens by 0.4 Å or more, to under 3.6 Å, is Ga–Se, from 3.70 to 2.78 Å. One Se atom moves by 0.7 Å.", "The crystal's gap in r²SCAN is 1.62 eV, and the swap leaves no level deep in it, and no free electrons or holes.", "A learned potential (PET-OMat) gave DFT its first guesses, and found no other low minimum by pushing the atoms around this pair, leaving aside any in which it goes back. Also relaxed: Ga2–Se3 (2.46 Å), 0.16 eV higher; Ga1–Se2 (2.46 Å), 0.24 eV higher; Ga2–Se2 (2.45 Å), 0.27 eV higher; Ga1–Se3 (2.46 Å), 0.37 eV higher; Ga2–Se1 (2.34 Å), 0.43 eV higher; Ga1–Se1 (4.53 Å), 0.76 eV higher; Ga1–Se1 (4.46 Å), 0.88 eV higher; Ga1–Se1 (4.64 Å) from a pushed guess, 0.97 eV higher; Ga1–Se1 (4.64 Å) from its first guess, 1.07 eV higher; Ga2–Se3 (4.59 Å), 1.45 eV higher; Ga2–Se3 (4.65 Å), 1.98 eV higher. Ga1–Se1 (2.34 Å) doesn't count, since on relaxing one of the two atoms goes back to its own site. Further pairs were relaxed only with that potential, which puts Ga2–Se3 (4.53 Å) and Ga2–Se3 (4.57 Å) higher, though it can misrank them. The relaxation kept any symmetry that the pair has, which may be all that stops its atoms from going back.", "The remaining notes are on the crystal's structure and ground state.", "Only estimates put some other structures of this formula higher, so one may still be lower. They rest partly on a stored DFT result in VASP's r²SCAN, shifted by a fit to the scale of our DFT code's r²SCAN, and partly on a structure that a learned potential relaxed, and DFT didn't."]}, "run_times": {"this_property": ["The learned potential PET-OMat, relaxations of a supercell with an antisite pair, 2 runs (60 atoms, 7 defect positions): 67 to 77 s each on 16 vCPUs (AMD EPYC).", "Our DFT code, r²SCAN relaxation in a fixed cell, 16 runs (60 atoms, 6 k-points): from 55 s (6 steps) to 2.9 min (23 steps) on 16 vCPUs (AMD EPYC), summing to 24 min.", "Our DFT code, r²SCAN single point, 31 runs (60 atoms): from 47 s (12 k-points) to 2.1 min (6 k-points, spin-polarised) on 16 vCPUs, summing to 36 min.", "Our DFT code, r²SCAN single point, 2 runs (10 atoms): 8 s (36 k-points) and 12 s (72 k-points) on 4 vCPUs (AMD EPYC).", "Together these used 17 vCPU-hours.", "Its runs, timed or not, include those on the perfect crystal."]}}